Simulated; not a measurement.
{"formula": "Mn3Ir", "space_group": "Pmmn", "property": "a calculation that gave no result", "of": {"calculation": "magnetocrystalline anisotropy", "settings": {"functional": "r2SCAN", "self-consistent": false}}, "method": {"name": "magnetocrystalline anisotropy, for the crystal as relaxed in r²SCAN", "program": "dft"}, "notes": ["The remaining notes are on the crystal's structure and ground state.", "r²SCAN can give a metal moments that are too large, or that the real one lacks, and can choose the wrong order.", "r²SCAN's large moments on Mn made several metals' volumes over 5% too large in our tests."], "caution": "The crystal's structure or ground state is in some doubt; see the notes after the results.", "structure": {"origin_choice": 2, "cell": {"a": 4.406, "b": 5.495, "c": 4.686}, "sites": [["Mn", "2a", 0.25, 0.25, 0.1562], ["Mn", "4e", 0.25, 0.5022, 0.6808], ["Ir", "2b", 0.25, 0.75, 0.1906]], "relaxed_in": "r²SCAN", "starting_structure": "a calculated one from the Alexandria database"}, "ground_state": {"method": "r²SCAN", "program": "dft", "energy_above_hull_meV_per_atom": 21, "magnetic_order": "ferrimagnetic"}, "notes_on_the_results": {"notes": ["The anisotropy is not settled, since the spins' response to spin–orbit coupling comes out unstable. An unstable response may be the method's fault, or the calculated collinear order may be no minimum.", "The remaining notes are on the crystal's structure and ground state.", "The crystal lies 21 meV per atom above another structure of this formula, one built by analogy with a form of Re₃Ir, in space group Pm-3m.", "A non-collinear magnetic order, of which none was calculated, is likely to be lower."]}, "run_times": {"this_calculation": ["r²SCAN single point with force-theorem magnetic anisotropy, stopped by an error, 3 runs (8 atoms, 450 k-points, spin-polarised): 31 to 68 s each on 16 vCPUs (AMD EPYC), summing to 2.2 min."]}}